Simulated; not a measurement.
{"property": "adsorption energy", "adsorbate": "NH2", "adsorbate_name": "amino radical", "adsorbate_formula": "H2N", "surface": "bare Ni(100)", "series": ["Adsorption of NHx on bare Ni(100), changing the number of H", "Adsorption of the radicals CH3, NH2, OH and F on bare Ni(100), changing the element"], "definition": "The energy of the slab with one adsorbate, less those of the relaxed clean slab and the free adsorbate, so that a negative one means binding. It has no zero-point, thermal or spin–orbit term.", "method": "Plane-wave PAW DFT, with a dipole correction and Gaussian smearing of 0.2 eV, extrapolated to none. r²SCAN+rVV10 relaxed the slabs at a cutoff of 570 eV with a shifted 2×2 mesh, and their energies are single points with a Γ-centred 3×3 mesh. rev-vdW-DF2, vdW-DF2 and RPBE each relaxed the lowest structure and its references again, with no search of its own (so a looser form may be lower in it) and with the slab scaled to its own lattice, at 510 eV (570 for vdW-DF2). The free adsorbate is in a box, at Γ with 0.01 eV of smearing. The DFT code's cutoffs are the middle of a smooth edge, and its single points have its search for lower electronic states. Its runs with the adsorbate are spin-polarised, with a free moment.", "slab": "The slab was cut from the bulk crystal, with 4 atomic layers. The lowest 2 are held at the bulk's places. Its cell has 64 Ni, and one adsorbate on one side, which is 1.04 per nm².", "search": "The learned potential PET-MAD with D3 and another learned potential proposed poses from 208 starts and 24 further moves. DFT took a few steps in 8 trials, and went on to relax 4. The search was for the whole molecule, and didn't look for its reactions, whose products may lie much lower. Starts were put in contact, so a barrier may lie between the gas and a structure here.", "known_errors": "Against 21 measured energies of atoms, CH₃, CO and NO on late transition metals, most at a higher coverage than ours, r²SCAN+rVV10 failed our check. It missed them by 0.55 eV on average (23% of their mean), always binding too strongly, and changes between like cases by 0.14 eV (38%). The other methods' errors in the energies were 20% in rev-vdW-DF2, 8% in vdW-DF2 and 8% in RPBE. For CO and NO alone r²SCAN+rVV10's error was 51%, and it put CO on another site on 4 of 5 metals where it is measured on top. Against the RPA on its own structures, on Cu, Ru, Mo and TiN, r²SCAN+rVV10 bound molecules more strongly by 0.42 eV on average (44%, in 38 cases), and atoms and radicals by 0.45 eV (12%, in 17). rev-vdW-DF2 did so by 21% and 13%. In 70 random cases, two searches that were at least as thorough as this one differed by over 0.05 eV in five (by up to 1.2 eV, or about 50%), and in a sixth only one of them found a minimum with the molecule whole. So a lower structure is missed in a few per cent or more. In 25 cases, 1.3 to 2 times the area moved the energy by 0.02 eV on average (1%), and 0.19 at most. On ten metallic faces two more held layers moved CO's and O's energies by 0.06 eV on average (2%), and by 0.13 at most.", "adsorption_energy_eV": {"r²SCAN+rVV10": -3.45, "rev-vdW-DF2": -3.37, "vdW-DF2": -2.86, "RPBE": -2.75}, "agreement": "The 4 functionals agree on the sign. They span 0.70 eV, or 20% of r²SCAN+rVV10's value.", "in_r²SCAN+rVV10": {"geometry": {"about": "A bond here is a distance within 0.4 Å of the sum of two covalent radii, or 0.3 Å with H.", "binding": "Its N is bonded to 2 Ni of the surface.", "bonds_to_the_surface": {"adsorbate N (which had bonds to 2 H) to surface Ni": {"ang": [1.91, 1.91], "bond_index_ICOBI": [0.41, 0.41]}}, "height_of_its_lowest_N_over_the_outermost_Ni_ang": 1.56, "its_most_changed_bonds_free_and_adsorbed_ang": {"N–H": [[1.026, 1.016], [1.026, 1.016]]}, "angles_free_and_adsorbed_deg": {"at its bonded N": [[102.8], [108.0]]}, "largest_move_in_the_slab_but_for_H_ang": {"Ni": 0.15}, "shortest_distance_to_its_periodic_images_ang": 8.16}, "parts_of_the_energy_eV": {"straining_the_slab": 0.13, "straining_the_adsorbate": 0.03, "joining_the_two_in_those_shapes": -3.61}, "rVV10's_term_within_the_whole_eV": -0.15, "bader_charges_e": {"net_on_the_adsorbate's_atoms": -0.4, "at_its_closest_bonds_before_and_after": {"adsorbate N (which had bonds to 2 H)": [-0.67, -1.15], "surface Ni": [-0.01, 0.23]}}, "dipole_of_the_free_adsorbate_debye": 1.77, "work_function_clean_and_covered_eV": [5.03, 4.63], "d_band_centre_of_the_clean_site_from_the_fermi_level_eV": {"Ni": -1.71}, "moments_muB": {"free_adsorbate": 1.0, "clean_slab": 48.78, "slab_with_the_adsorbate": 48.75, "of_which_on_the_adsorbate_by_hirshfeld": 0.05, "sum_of_the_slab's_atoms'_sizes_clean_and_covered": [48.8, 48.7]}, "vibrations": {"about": "Harmonic and unscaled. The slab is fixed but for atoms bonded to the adsorbate (unless 6.5 or more times as heavy as their partner), so some modes are partly the slab's. The zero-point change is with all of it fixed. The adsorbed list has only modes with over 12% of their kinetic energy on the adsorbate. Modes against the surface are rough, and those under 100 cm⁻¹ aren't listed.", "free_per_cm": [3455, 3361, 1531], "adsorbed_per_cm": [3524, 3434, 1534, 713, 665, 606, 528, 427, 158, 125], "change_of_zero_point_energy_on_adsorption_eV": 0.19}, "structure": {"about": "In Å, from the slab's nearest atom, with z along the outward normal.", "cell_ang": [[9.801, 0.0, 0.0], [0.0, 9.801, 0.0], [0.0, 0.0, 22.0]], "adsorbate": ["N -1.26 0.00 1.43", "H -1.27 0.82 2.03", "H -1.26 -0.82 2.03"], "nearest_atoms_of_the_slab": ["Ni 0.00 0.00 0.00", "Ni -2.53 0.00 0.00", "Ni -0.03 2.48 -0.16", "Ni -2.50 2.48 -0.16", "Ni -0.03 -2.48 -0.16", "Ni -2.50 -2.48 -0.16", "Ni -1.26 1.22 -1.79", "Ni -1.26 -1.21 -1.79", "Ni -4.94 0.00 -0.14", "Ni 2.41 0.00 -0.14"]}}, "as_the_other_functionals_relaxed_it": {"rev-vdW-DF2": {"lattice_longer_by_percent": 0.9, "bond_from_its_N_to_Ni_ang": 1.9}, "vdW-DF2": {"lattice_longer_by_percent": 4.4, "bond_from_its_N_to_Ni_ang": 1.96}, "RPBE": {"lattice_longer_by_percent": 2.5, "bond_from_its_N_to_Ni_ang": 1.93}}, "orbital_levels_from_the_vacuum_eV": {"about": "An empty level within 1.2 eV of the vacuum is left out.", "r²SCAN+rVV10": {"free_adsorbate": {"highest_filled": -7.51, "lowest_empty": -3.56}}}, "runs_below": "They are those on the slab with its adsorbate, and any that ran out of memory. The references' had like inputs, and are left out with their warnings. The first steps were stopped after six on purpose, which the DFT code can call a failure.", "run_times": ["relaxations with a learned potential, and not DFT (67 atoms): 13 s on one shared H100.", "search for poses with the learned potential PET-MAD-S 1.6.0 and D3 (67 atoms): 536 s on 16 vCPUs (AMD EPYC).", "r²SCAN+rVV10 first steps from several poses in the DFT code, 2 runs (67 atoms): 1,579 to 2,058 s each on 8 vCPUs (AMD EPYC).", "r²SCAN+rVV10 relaxation, 3 runs (67 atoms): 438 to 1,140 s each on 8 vCPUs (AMD EPYC).", "run in the DFT code that needed more memory: 1,098 s on 8 vCPUs (AMD EPYC).", "r²SCAN+rVV10 forces at displaced structures, for vibrations, in the DFT code (67 atoms): 8,235 s on 16 vCPUs (Intel Xeon).", "r²SCAN+rVV10 single point (67 atoms): 1,793 s on 16 vCPUs (Intel Xeon).", "rev-vdW-DF2 relaxation (67 atoms): 195 s on 8 vCPUs (Intel Xeon).", "rev-vdW-DF2 single point (67 atoms): 162 s on 16 vCPUs (AMD EPYC).", "vdW-DF2 relaxation (67 atoms): 310 s on 8 vCPUs (Intel Xeon).", "vdW-DF2 single point (67 atoms): 433 s on 16 vCPUs (Intel Xeon).", "RPBE relaxation (67 atoms): 123 s on 8 vCPUs (Intel Xeon).", "RPBE single point (67 atoms): 132 s on 16 vCPUs (AMD EPYC)."]}